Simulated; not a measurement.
{"formula": "C12H12BIN8Pb", "space_group": "P-1", "property": "effective masses", "method": {"name": "r²SCAN+rVV10 without spin–orbit coupling or phonons, as the bare bands' conductivity masses, averaged over each edge's carriers at 300 K", "program": "The DFT code and BoltzTraP2 26.3.1"}, "notes": ["A carrier's mass is the harmonic mean over directions.", "The distance to the next band is the least at one k-point, among the states within 0.1 eV of the edge.", "Spin–orbit coupling on its heavy atoms can change the masses markedly.", "Coordinates of k are in the reciprocal axes of the conventional cell.", "The remaining notes are on the crystal's structure and ground state.", "Without spin–orbit coupling, the gap in r²SCAN+rVV10 of a halide of Tl or Pb is typically about 10% too narrow.", "With spin–orbit coupling a gap in r²SCAN+rVV10 is usually too narrow, so it needn't be nearer the real one than the gap without."], "caution": "Some of these results are doubtful; see the notes after them.", "structure": {"cell": {"a": 8.449, "b": 10.052, "c": 10.88, "alpha": 101.67, "beta": 105.27, "gamma": 103.9}, "sites": [["Pb", "2i", 0.0492, 0.1689, 0.1417], ["B", "2i", 0.2737, 0.3553, 0.7285], ["C", "2i", 0.0309, 0.7536, 0.4529], ["C", "2i", 0.0918, 0.7974, 0.5883], ["C", "2i", 0.1485, 0.1101, 0.7649], ["C", "2i", 0.1651, 0.5742, 0.7655], ["C", "2i", 0.157, 0.6046, 0.9649], ["C", "2i", 0.1868, 0.2848, 0.4718], ["C", "2i", 0.2063, 0.4854, 0.9345], ["C", "2i", 0.286, 0.5456, 0.2937], ["C", "2i", 0.3461, 0.1167, 0.9403], ["C", "2i", 0.4027, 0.2384, 0.9062], ["C", "2i", 0.434, 0.6471, 0.3058], ["C", "2i", 0.4558, 0.4336, 0.2396], ["N", "2i", 0.0465, 0.228, 0.3657], ["N", "2i", 0.1321, 0.6598, 0.8585], ["N", "2i", 0.1471, 0.2983, 0.5849], ["N", "2i", 0.1859, 0.0369, 0.8508], ["N", "2i", 0.212, 0.467, 0.8069], ["N", "2i", 0.2761, 0.2336, 0.7936], ["N", "2i", 0.3007, 0.412, 0.2519], ["N", "2i", 0.4575, 0.4252, 0.7293], ["H", "2i", 0.0303, 0.076, 0.6822], ["H", "2i", 0.0982, 0.7588, 0.3816], ["H", "2i", 0.1551, 0.5857, 0.6674], ["H", "2i", 0.1407, 0.6548, 0.0562], ["H", "2i", 0.2232, 0.8459, 0.6543], ["H", "2i", 0.1706, 0.5593, 0.3116], ["H", "2i", 0.2384, 0.4141, 0.9918], ["H", "2i", 0.3167, 0.3154, 0.4689], ["H", "2i", 0.4082, 0.081, 1.0218], ["H", "2i", 0.4697, 0.7623, 0.3338], ["H", "2i", 0.4923, 0.6505, 0.7915], ["H", "2i", 0.5221, 0.3249, 0.9487], ["I", "2i", 0.3179, 0.0094, 0.2563]], "relaxed_in": "r²SCAN+rVV10", "starting_structure": "a measured one from the Crystallography Open Database"}, "values": {"electron_mass_mₑ": 4.1, "electron_masses_by_direction_mₑ": {"at 17° from [011]": 1.9, "at 16° from [01−1]": 5.5, "at 12° from the normal to the bc plane": 37}, "electron_mass_within_layers_mₑ": 4.5, "electron_density_of_states_mass_mₑ": 4.9, "effective_density_of_conduction_states_at_300_K_per_cm3": 2.7e+20, "conduction_bottom_at": "zone-boundary point k = (−0.5, 0.5, 0.5)", "distance_to_the_next_conduction_band_eV": 0.08, "hole_mass_mₑ": 4.3, "hole_masses_by_direction_mₑ": {"along [101]": 1.6, "at 10° from the normal to the ac plane": 32, "at 17° from [10−1]": 39}, "hole_mass_within_layers_mₑ": 8.5, "hole_density_of_states_mass_mₑ": 6.1, "effective_density_of_valence_states_at_300_K_per_cm3": 3.8e+20, "valence_top_at": "zone-boundary point k = (0, 0.5, −0.5)", "distance_to_the_next_valence_band_eV": 0.0}, "ground_state": {"method": "r²SCAN+rVV10", "program": "dft", "energy_above_hull_meV_per_atom": 168, "magnetic_order": "none"}, "notes_on_the_results": {"notes": ["The remaining notes are on the crystal's structure and ground state.", "The ground state's band edges weren't searched for again with spin–orbit coupling, so its gap with that may be too wide."], "on_the_method": {"known_error": "We have no test on bands as narrow as its electrons' and holes', whose masses depend strongly on the functional, and whose real carriers often hop as small polarons."}}, "run_times": {"this_property": ["r²SCAN+rVV10 single point with band energies, 5 runs (70 atoms, 12 k-points): from 26 s (bands at 42 k-points) to 2.2 min (bands at 320 k-points) on 16 vCPUs (AMD EPYC), summing to 6.9 min.", "BoltzTraP2, band interpolation and Boltzmann transport (70 atoms, 12 bands, 400 irreducible k-points): 7 s on 4 vCPUs (AMD EPYC).", "Together these used 1.8 vCPU-hours."]}}